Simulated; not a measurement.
{"series": "Ni(dmap)* (dmap is 1-dimethylamino-2-propoxide, C5H12NO), on the clean faces of conductors", "what_changes": "the face", "about": "These values are gathered from the members' own records, and the series may have further members that aren't given here. A pair of members is compared in the methods that have both. The methods disagree on it if two put it in opposite orders, each by more than any stated margin, and it's otherwise too close to tell if one is within that margin. Signs are counted likewise. A percentage is null where the mean size is within the margin. Agreement between methods doesn't show that they're right.", "quantities": [{"quantity": "the energy of Ni(solid) + 5 CH4(g) + H2O(g) + NH3(g) → Ni(dmap)* + 6.5 H2(g), in eV", "methods_and_checks": ["Plane-wave PAW DFT. rev-vdW-DF2 made the structures and vibrations, from starts that learned potentials proposed, and r²SCAN+rVV10, optB88-vdW and RPBE are single points on those structures. optB88-vdW is close kin to rev-vdW-DF2, so their agreement shows little, and RPBE has no dispersion, so it binds large fragments too weakly. A star marks what is adsorbed. Each fragment is alone in its cell on a clean face, where a film that grows is crowded and rough. Energies are electronic, with no zero-point energy unless they say so. Against 9 binding energies of H, O and small molecules on Ru, Rh and Ir, derived from measurements, the mean absolute error was 0.33 eV (29% of the mean size) in rev-vdW-DF2, 0.49 (43%) in r²SCAN+rVV10, 0.33 (29%) in optB88-vdW and 0.29 (25%) in RPBE. In rev-vdW-DF2, all of them were too strong. RPBE's error is mostly that of NH₃ and two alkanes, which it binds too weakly or not at all. In rev-vdW-DF2, 7 differences between them of over 0.2 eV (0.61 on average) were 25% off, and 100% had the right sign. So rev-vdW-DF2 missed our pass mark (0.2 eV and 25%, with differences under 50% off and 85% right in sign). Trends between faces are barely tested. No measured case had a halogen, a precursor or a large ligand, or was on Mo or a compound. In all 26 whole reactions that were checked against tabulated enthalpies (of metal halides, carbonyls and RuO₄), all four methods put the way from the gaseous precursor to the film too far uphill, by a mean 1.6 to 1.9 eV a molecule (47% to 57% of the mean size). Their spread doesn't show this error, and how it's shared among the steps is unknown."], "members": [{"member": "Ni(111)", "rev-vdW-DF2": 3.97, "r²SCAN+rVV10": 4.16, "optB88-vdW": 3.71, "RPBE": 6.25}, {"member": "NiAl(100)", "rev-vdW-DF2": 1.44, "r²SCAN+rVV10": 1.95, "optB88-vdW": 1.2, "RPBE": 3.73}, {"member": "NiAl(110)", "rev-vdW-DF2": 3.44, "r²SCAN+rVV10": 3.96, "optB88-vdW": 3.2, "RPBE": 5.66}, {"member": "NiSi(010)", "rev-vdW-DF2": 1.66, "r²SCAN+rVV10": 1.85, "optB88-vdW": 1.55, "RPBE": 4.08}, {"member": "NiSi(111)", "rev-vdW-DF2": 1.55, "r²SCAN+rVV10": 1.8, "optB88-vdW": 1.4, "RPBE": 3.9}, {"member": "NiSi₂(111)", "rev-vdW-DF2": 2.2, "r²SCAN+rVV10": 2.54, "optB88-vdW": 2.05, "RPBE": 4.48}, {"member": "Ni₂Al₃(10-11)", "rev-vdW-DF2": 1.63, "r²SCAN+rVV10": 2.18, "optB88-vdW": 1.37, "RPBE": 3.78}, {"member": "δ-Ni₂Si(100)", "rev-vdW-DF2": 2.76, "r²SCAN+rVV10": 3.21, "optB88-vdW": 2.53, "RPBE": 5.1}], "agreement": {"margin": 0.05, "all methods but RPBE": {"on_each_member's_sign": {"agree": 8, "disagree": 0}, "on_each_pair's_order": {"agree": 23, "disagree": 3, "too_close_to_tell": 2}}, "all methods": {"on_each_member's_sign": {"agree": 8, "disagree": 0}, "on_each_pair's_order": {"agree": 22, "disagree": 4, "too_close_to_tell": 2}}, "r²SCAN+rVV10 against rev-vdW-DF2": {"on_each_member's_sign": {"agree": 8, "disagree": 0}, "on_each_pair's_order": {"agree": 24, "disagree": 2, "too_close_to_tell": 2}, "mean_difference": 0.375, "mean_absolute_difference_as_percent_of_the_mean_size": 16.1, "mean_absolute_difference_in_changes_between_members_as_percent_of_their_mean_size": 16.3}, "optB88-vdW against rev-vdW-DF2": {"on_each_member's_sign": {"agree": 8, "disagree": 0}, "on_each_pair's_order": {"agree": 26, "disagree": 0, "too_close_to_tell": 2}, "mean_difference": -0.205, "mean_absolute_difference_as_percent_of_the_mean_size": 8.8, "mean_absolute_difference_in_changes_between_members_as_percent_of_their_mean_size": 6.0}, "RPBE against rev-vdW-DF2": {"on_each_member's_sign": {"agree": 8, "disagree": 0}, "on_each_pair's_order": {"agree": 25, "disagree": 1, "too_close_to_tell": 2}, "mean_difference": 2.29, "mean_absolute_difference_as_percent_of_the_mean_size": 98.3, "mean_absolute_difference_in_changes_between_members_as_percent_of_their_mean_size": 8.8}}}]}